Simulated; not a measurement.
{"formula": "W5Ir6Pt", "space_group": "Immm", "property": "optical response and colour of a metal", "method": {"name": "r²SCAN", "program": "dft", "known_error": "In our tests on 21 metals, its reflectance near 633 nm missed the measured one by 4 percentage points in the median, but by 19 to 28 in copper, TiN and AuAl₂, and in an earlier test by 38 in VN."}, "notes": ["The spectrum is that of independent particles, without local fields or spin–orbit coupling. The free electrons' damping isn't calculated, but taken as 0.1 eV. The transitions between bands are smeared by 0.1 eV, and their lifetimes, which would smooth peaks and dips, are left out.", "A reflectance is a flat surface's at normal incidence, and the colour is that of its mirror reflection in daylight. They and ε are means over polarisations. The film is free-standing and has that mean ε, and the sunlight is AM1.5G. The sphere is far smaller than the wavelength, and a value for a range is a mean over photon energy.", "The lowest plasmon is taken as the first energy at which ε₁ rises through zero with an ε₂ under 2, or under 5 if that zero is sharp. The strongest peak of energy loss can lie far higher. Over 8 eV ε₁ often grazes zero, so the plasmon can be many eV wide, and another zero could have counted. Its energy hasn't been tested against measurement."], "values": {"unscreened_plasma_energy_of_free_electrons_eV": 4.06, "least_unscreened_plasma_energy_over_polarisations_eV": 3.19, "polarisation_of_plasmon_and_onset": "along a", "lowest_plasmon_eV": 9.22, "interband_onset_eV": null, "reflectance_percent": {"450 nm": 59, "550 nm": 62, "633 nm": 64, "650 nm": 64}, "permittivity_at_633_nm": {"ε1": -0.38, "ε2": 38}, "interband_ε2": {"0.5 eV": 118, "0.75 eV": 81, "1 eV": 68, "1.25 eV": 53, "1.5 eV": 44, "2 eV": 37, "3 eV": 26, "5 eV": 14}, "plasmonic_quality_−ε1/ε2_at_633_nm": 0.01, "colour_CIELAB": {"L*": 83, "a*": -1, "b*": 3, "C*": 3}, "sunlight_absorbed_by_an_opaque_piece_percent": 34, "daylight_through_a_10_nm_film_percent": 12, "width_of_hyperbolic_range_eV": 0.0, "absorption_of_a_small_sphere_in_water_um2_per_um3": {"400 to 700 nm": 8.6, "700 to 1350 nm": 3.0}, "mean_interband_ε2_from_800_to_2500_nm": 69}, "structure": {"cell": {"a": 3.91, "b": 7.783, "c": 11.71}, "sites": [["W", "2a", 0, 0, 0], ["W", "4i", 0, 0, 0.3293], ["W", "4j", 0.5, 0, 0.1658], ["Ir", "4h", 0, 0.2549, 0.5], ["Ir", "8l", 0, 0.2487, 0.1678], ["Pt", "2d", 0.5, 0, 0.5]], "relaxed_in": "r²SCAN", "starting_structure": "a calculated one from the Alexandria database"}, "ground_state": {"method": "r²SCAN", "program": "dft", "energy_above_hull_meV_per_atom": 67, "magnetic_order": "none"}, "notes_on_the_results": {"notes": ["The free electrons' plasma energy is 4.06 eV (5.0 along a, 3.2 along b and 3.8 along c). The plasmon is given for light polarised along a, where the crystal conducts best. That polarisation's ε₁ first rises through zero at 1.41 eV, but with an ε₂ of 47 that is too damped to count as a plasmon. The lowest zero that is sharp, or has little loss, is the plasmon at 9.22 eV.", "For light polarised along a, the ε₂ of the transitions between bands is already over 1 at 0.3 eV, the lowest energy that is looked at, so no onset is given. A clear window, in which it stays under 1 just above the plasmon, is looked for only where the plasmon lies under 5 eV.", "At 633 nm, by axis, ε is −2.4 + 35i along a, 6.6 + 36i along b and −5.3 + 42i along c. Depending on the polarisation, it reflects 63% along a, 61% along b and 67% along c, a contrast of 6 points.", "The absorption of a small sphere of it in water has no strong, clear peak between 0.5 and 5 eV, but rises to 38 μm² per μm³ by 5 eV. The sphere's plasmon needs ε₁ near −3.5 and a small ε₂.", "From 1.42 eV to 3.07 eV, ε₁ is negative for one polarisation and positive for another, and that is the widest of several such stretches. But to count as hyperbolic it has to be larger in size than ε₂ in both, and no such range is 0.05 eV wide. Within that stretch it comes nearest at 2.20 eV, where ε is −0.52 + 32i along a, 5.4 + 33i along b and −7.2 + 36i along c."]}, "run_times": {"this_property": ["r²SCAN single point with independent-particle optics (12 atoms, 324 k-points, 162-point k-mesh for the optics, 213 bands, k·p interpolation between the k-points): 5.2 min on 4 vCPUs (Intel Xeon)."]}}